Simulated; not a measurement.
{"formula": "Cs2Bi2PaTe6", "space_group": "C2/m", "property": "electric field gradients and quadrupole couplings", "method": {"name": "r²SCAN+rVV10", "program": "dft", "known_error": "In our tests on 74 crystals, none a known magnet or with a U, 83 quadrupole couplings lay typically 10% from the measured ones, but small ones can be far off, and in four salts with nearly degenerate d orbitals Fe's Mössbauer splittings were mostly 1.6 to 3 times too large."}, "notes": ["The gradients are for atoms at rest. Vzz is the tensor's principal value of largest size. A coupling is the size of eQVzz/h, for the isotope's tabulated quadrupole moment Q (Stone, IAEA, INDC(NDS)-0833, 2021, and for Bi arXiv:2503.19488). A site's number counts its element's sites in the structure's order. The gradients are calculated with harder PAW data than usual, which can change the gradients at elements other than Bi by about a tenth.", "Spin–orbit coupling is left out, which can move the gradients at and beside Bi, Pa and Te. In our tests it moved some heavy elements' by next to nothing, and Bi's in Bi₂Se₃ by over half.", "The gradients are those of the magnetic state, whose order, uneven filling of the orbitals or slight distortion can give a site a gradient or an asymmetry that the structure's symmetry forbids. Where it makes a site's atoms differ, the largest is given. An NQR line leaves out the hyperfine field of that order, which would split it.", "The remaining notes are on the crystal's structure and ground state.", "Few compounds of Pa have been made, so a missing competing phase is likelier than usual.", "A partly filled 5f shell has several states in r²SCAN, and a calculation can end in one that is up to 0.1 eV per atom above the lowest, with another gap and another ranking of the magnetic orders.", "The ground state's band edges weren't searched for again with spin–orbit coupling, so its gap with that may be too wide. The ground state's two gaps alone don't show whether spin–orbit coupling has inverted the bands.", "With moments on an open 5f shell, the gap in r²SCAN+rVV10 was typically one to two thirds of HSE06's in our tests, both without spin–orbit coupling, which may narrow them.", "With spin–orbit coupling a gap in r²SCAN+rVV10 is usually too narrow, unless the bands are inverted, so it needn't be nearer the real one than the gap without.", "r²SCAN+rVV10 can choose the wrong magnetic order, or give one to a crystal that really has none."], "caution": "Some of these results are doubtful; see the notes after them.", "structure": {"cell": {"a": 7.777, "b": 13.489, "c": 9.458, "beta": 106.33}, "sites": [["Cs", "4g", 0, 0.1671, 0], ["Bi", "4h", 0, 0.331, 0.5], ["Pa", "2c", 0, 0, 0.5], ["Te", "4i", 0.2659, 0, 0.3081], ["Te", "8j", 0.2326, 0.1636, 0.6941]], "relaxed_in": "r²SCAN+rVV10", "starting_structure": "a calculated one from the Alexandria database"}, "values": {"sites": {"Cs": {"Vzz_1e21_V_per_m2": -8.15, "asymmetry": 0.11, "isotope": "133Cs", "quadrupole_coupling_size_MHz": 0.676, "highest_NQR_line_MHz": 0.145}, "Bi": {"Vzz_1e21_V_per_m2": -6.37, "asymmetry": 0.39, "Vzz_axis": "at 51° to its shortest bond (to Te)", "isotope": "209Bi", "quadrupole_coupling_size_MHz": 65.0, "highest_NQR_line_MHz": 10.7}, "Pa": {"Vzz_1e21_V_per_m2": null}, "Te1": {"Vzz_1e21_V_per_m2": -22.4, "asymmetry": 0.15}, "Te2": {"Vzz_1e21_V_per_m2": -24.0, "asymmetry": 0.12}}}, "ground_state": {"method": "r²SCAN+rVV10", "program": "dft", "energy_above_hull_meV_per_atom": 19, "magnetic_order": "antiferromagnetic"}, "notes_on_the_results": {"notes": ["In 10²¹ V/m², Vzz comes out as +3.46 (asymmetry 0.96) at Pa. That isn't given as a value, since the f shell may be partly filled, and this calculation can't be relied on for which of its orbitals are filled.", "By Löwdin's projections, Bi's p orbital along the axis of Vzz holds 0.84 electrons, and the two across it 0.82 each on average. These counts move charge from anions to cations, so they compare only between sites with like neighbours, and to about 0.03 electron. In our tests an imbalance of under 0.2 electron followed the gradient poorly.", "Where the asymmetry is near 1, Vzz's sign and axis say little.", "The remaining notes are on the crystal's structure and ground state.", "The ground state's moments on protactinium are the spins alone, without the orbital moments that spin–orbit coupling brings. The real moments on protactinium, and their order, may be quite different, or they may vanish."]}, "run_times": {"this_property": ["r²SCAN+rVV10 single point with electric field gradients (22 atoms, 60 k-points, spin-polarised, 800 eV cutoff): 16 min on 32 vCPUs (Intel Xeon).", "r²SCAN+rVV10 single point (22 atoms, 60 k-points, spin-polarised): 2.9 min on 16 vCPUs (AMD EPYC).", "Together these used 9.1 vCPU-hours."]}}